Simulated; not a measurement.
{"formula": "BaLaAgSeS2", "space_group": "Cmcm", "property": "dielectric response", "method": {"name": "r²SCAN perturbation theory for the field, and r²SCAN+rVV10 finite displacements for the vibrations, at 0 K", "program": "dft", "known_error": "In our tests against measurements, in r²SCAN, electronic permittivities over 5, in transition metals' compounds, were typically 16% too high (12 crystals), and static ones under 20 in those compounds were 13% off (10, mostly measured at room temperature)."}, "notes": ["The indices and the reflectance, at normal incidence, hold well below the gap and above the vibrations, and the polarisability is by Clausius and Mossotti's relation. A single permittivity is a mean over directions, and the single index and the reflectance follow from the mean electronic permittivity. The principal indices are listed lowest first, and the birefringence is their spread.", "Tensors have x along a and y in the plane of a and b, and a Born tensor is that of the atom at its site's listed position, with a row for each direction of the field.", "The listed frequencies are harmonic, at Γ and transverse, with each degenerate set given once. Stability away from Γ wasn't calculated.", "The remaining notes are on the crystal's structure and ground state.", "r²SCAN+rVV10 puts Cu's and Ag's filled d levels too high, so such a compound's gap is typically 0.6 to 1.1 eV too narrow, and can close."], "values": {"static_permittivity": 14.9, "electronic_permittivity": 5.84, "ionic_permittivity": 9.1, "refractive_index": 2.42, "principal_refractive_indices": [2.32, 2.44, 2.488], "birefringence": 0.169, "reflectance_below_the_gap": 0.172, "electronic_polarisability_Å3_per_formula_unit": 24.1, "static_permittivity_tensor": [[15.7, 0, 0], [0, 11.4, 0], [0, 0, 17.7]], "electronic_permittivity_tensor": [[6.19, 0, 0], [0, 5.38, 0], [0, 0, 5.95]], "born_charges_e": [{"site": "Ag", "mean": 0.53, "tensor": [[0.61, 0, 0], [0, 0.54, 0], [0, 0, 0.44]]}, {"site": "Ba", "mean": 2.89, "tensor": [[2.81, 0, 0], [0, 3.47, 0], [0, 0, 2.39]]}, {"site": "La", "mean": 3.83, "tensor": [[4.55, 0, 0], [0, 2.49, -0.07], [0, -0.31, 4.46]]}, {"site": "Se", "mean": -2.34, "tensor": [[-2.15, 0, 0], [0, -2.05, 0], [0, 0, -2.82]]}, {"site": "S", "mean": -2.45, "tensor": [[-2.9, 0, 0], [0, -2.22, 0.31], [0, 0.47, -2.23]]}], "infrared_active_frequencies_cm-1": [37, 73, 82, 83, 84, 98, 113, 129, 154, 155, 167, 171, 177, 218, 232, 253], "permittivity_that_each_adds": [1.33, 0.01, 0.04, 0.16, 0.37, 0.12, 0.87, 0.01, 2.26, 1.5, 0.41, 0.88, 0.52, 0.56, 0.07, 0.01], "other_optical_frequencies_cm-1": [50, 52, 53, 64, 82, 83, 102, 153, 158, 159, 161, 183, 186, 212, 227, 248, 250], "highest_polar_longitudinal_frequency_cm-1": 263}, "structure": {"cell": {"a": 4.264, "b": 13.93, "c": 11.003}, "sites": [["Ag", "4c", 0, 0.4732, 0.25], ["Ba", "4c", 0, 0.759, 0.25], ["La", "4a", 0, 0, 0], ["Se", "4c", 0, 0.0873, 0.25], ["S", "8f", 0, 0.3659, 0.0652]], "relaxed_in": "r²SCAN+rVV10", "starting_structure": "a calculated one from the Open Quantum Materials Database"}, "ground_state": {"method": "r²SCAN+rVV10", "program": "dft", "energy_above_hull_meV_per_atom": 22, "magnetic_order": "none"}, "notes_on_the_results": {"notes": ["Of the 9.10 that the ions add to the mean permittivity, 2.26 comes from the vibration at 154 cm⁻¹ (kinetic energy 49% Se, 24% S and 11% La), 1.50 from that at 155 cm⁻¹ (50% Se and 45% La) and 1.33 from that at 37 cm⁻¹ (48% Ba and 29% La). The polar vibrations' mean frequency, weighted by what each adds and taken over inverse squares, is 81 cm⁻¹.", "The lowest optical vibration's kinetic energy is 48% Ba and 29% La, and the highest one's 87% S.", "The structure's symmetry forbids piezoelectricity."]}, "run_times": {"this_property": ["r²SCAN+rVV10 finite-difference Γ-point phonons with their ground state (12 atoms, 81 k-points): 2.0 min on 16 vCPUs (AMD EPYC).", "r²SCAN DFPT permittivity and Born charges with their ground state (12 atoms, 81 k-points, further k-points of its own for the field's response): 23 s on 16 vCPUs (AMD EPYC).", "Together these used 39 vCPU-minutes."]}}